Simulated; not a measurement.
{"fragment": "SiHF", "formula": "SiHF", "face": "CoSi(100)", "about": "Part of a network of reactions for the thermal atomic layer deposition of CoSi on itself. The slab was cut from the crystal at rev-vdW-DF2's lattice (a = 4.419 Å), and is 7.5 Å thick, with its lowest 50% of atoms held and Co and Si outermost. In rev-vdW-DF2 it had the lowest surface energy, by only 1 to 3%, of 29 endings of 6 low-index faces that aren't polar, each in its smallest cell, at chemical potentials midway between those of the film's equilibria with its two neighbouring solids. In rev-vdW-DF2's tests of this slab with Cl, CO and an adatom, a finer k-mesh than the energies' moved an energy of adsorption by up to 0.008 eV (0.5%), a wider cell (where the site was the same) by 0.005 eV (0.3%), and more held layers by 0.01 eV (0.7%), where the percentages are of those energies' mean size. The clean slab has no moment in rev-vdW-DF2, but r²SCAN+rVV10 has a magnetic state that is 20 meV an atom lower, which isn't used.", "method": "Plane-wave PAW DFT. rev-vdW-DF2 made the structures and vibrations, from starts that learned potentials proposed, and r²SCAN+rVV10, optB88-vdW and RPBE are single points on those structures. optB88-vdW is close kin to rev-vdW-DF2, so their agreement shows little, and RPBE has no dispersion, so it binds large fragments too weakly. A star marks what is adsorbed. Each fragment is alone in its cell on a clean face, where a film that grows is crowded and rough. Energies are electronic, with no zero-point energy unless they say so. The slab is Co48Si48, with its lowest 48 atoms held, in a cell of 1.17 nm² by 22.5 Å, with a dipole correction. Its k-mesh is 2×2 shifted for structures and 3×3 for energies, which are extrapolated from a Gaussian smearing of 0.2 eV. Each energy had a search for lower electronic states. rev-vdW-DF2's also tested for a magnet, and the other methods have spin only where it found one. Free molecules and solids were relaxed in rev-vdW-DF2 too, in cells and meshes of their own, and each method has one cutoff for them and the slab. Atoms count as bonded within 1.22 times the sum of their covalent radii plus 0.1 Å, and hollows of different stacking aren't told apart. Wavenumbers are with the slab held still, so by the reduced mass the stretch of a bond to one of its atoms is too low, by up to about half where that atom is much the lighter.", "search": "The learned potential PET-MAD relaxed 40 starts, which were made by docking it at random sites. It then tried 16 changes to the lowest. Another learned potential relaxed 96 more starts. DFT relaxed 5 of the proposed structures.", "known_errors": ["Against 9 binding energies of H, O and small molecules on Ru, Rh and Ir, derived from measurements, the mean absolute error was 0.33 eV (29% of the mean size) in rev-vdW-DF2, 0.49 (43%) in r²SCAN+rVV10, 0.33 (29%) in optB88-vdW and 0.29 (25%) in RPBE. In rev-vdW-DF2, all of them were too strong. RPBE's error is mostly that of NH₃ and two alkanes, which it binds too weakly or not at all. In rev-vdW-DF2, 7 differences between them of over 0.2 eV (0.61 on average) were 25% off, and 100% had the right sign. So rev-vdW-DF2 missed our pass mark (0.2 eV and 25%, with differences under 50% off and 85% right in sign). Trends between faces are barely tested. No measured case had a halogen, a precursor or a large ligand, or was on Mo or a compound.", "A random 75 early fragments were searched again, about three times as hard and from another seed. In rev-vdW-DF2 that found a state over 0.1 eV lower (3% of a mean formation energy) in 6 of them, by at most 0.8 eV. The larger ones among them had had about 50 to 65 starts on PET-MAD, where later ones have 112."], "first_starts_that_became_something_else_on_PET-MAD": {"SiF* + H*": 3, "SiH* + F*": 1}, "formation_energy_eV": {"reaction": "HF(g) + SiH4(g) → SiHF* + 2 H2(g)", "rev-vdW-DF2": -1.95, "r²SCAN+rVV10": -2.26, "optB88-vdW": -1.82, "RPBE": -1.34, "range": "0.92 eV, 50% of their mean size (0.44 eV without RPBE)", "signs": "agree"}, "in_rev-vdW-DF2": {"bonded": "Si to 2 Co and 1 Si; H to 1 Co", "bonds_to_the_slab_Å": {"Si2–Co(s)": [2.19, 2.21], "Si2–Si(s)": [2.31], "H3–Co(s)": [1.59]}, "own_bonds_Å": {"F1–Si2": 1.6, "Si2–H3": 1.76}, "bader_charge_e": 0.12, "bader_charges_e": {"F1": -0.86, "Si2": 1.38, "H3": -0.4}, "work_function_eV": {"clean": 4.79, "with_it": 4.92}, "d_band_centre_of_the_bonded_atoms_when_clean_eV": -1.2, "largest_move_of_a_slab_atom_Å": 0.29, "wavenumbers_cm-1": "99 117 212 271 300 460 850 880 1652", "poses_and_their_eV_above_it_on_the_structures_mesh": [["Si to 2 Co and 1 Si; H to 1 Co", 0.0], ["Si to 2 Co and 3 Si; H to 1 Co", 0.03], ["Si to 2 Co and 1 Si; H to 1 Co", 0.07], ["Si to 2 Co and 2 Si; H to 1 Co", 0.27]], "structure_Å": "F1 0.00 0.00 2.71; Si2 -0.60 -0.05 1.22; H3 -2.06 0.86 1.58; Co(s) 0.19 0.04 -0.82; Si(s) -1.50 -1.78 -0.03; Co(s) -2.33 0.61 0.03"}, "run_times": ["a search for a fragment's poses with the learned potential PET-MAD (99 atoms): 212 s on 16 vCPUs (Intel Xeon).", "relaxations with a learned potential, and not DFT (99 atoms): 6 s on one shared H100.", "rev-vdW-DF2 relaxation of a slab, 6 runs (96 to 99 atoms): 26 to 163 s each on 16 vCPUs (AMD EPYC, Intel Xeon).", "rev-vdW-DF2 single point on a slab, with a search for lower electronic states, 4 runs (96 to 99 atoms): 20 to 1,668 s each on 16 vCPUs (AMD EPYC, Intel Xeon).", "r²SCAN+rVV10 single point on a slab, with a search for lower electronic states, 2 runs (96 to 99 atoms): 140 to 585 s each on 16 vCPUs (AMD EPYC, Intel Xeon).", "optB88-vdW single point on a slab, with a search for lower electronic states, 2 runs (96 to 99 atoms): 38 to 53 s each on 16 vCPUs (AMD EPYC).", "RPBE single point on a slab, with a search for lower electronic states, 2 runs (96 to 99 atoms): 33 to 66 s each on 16 vCPUs (AMD EPYC, Intel Xeon).", "rev-vdW-DF2 force constants of an adsorbate by finite differences in the DFT code (99 atoms): 229 s on 16 vCPUs (AMD EPYC)."]}